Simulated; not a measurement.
{"formula": "CsYHgSe3", "space_group": "Cmcm", "property": "orbital make-up of the electronic states", "method": {"name": "r²SCAN+rVV10, with Löwdin's projections of the states", "program": "our DFT code", "known_error": "In our tests on 61 crystals, our DFT code and VASP agreed within 0.05 eV on a centre and 1 point on a share nine times in ten, but another choice of orbitals often changes a share by 10 to 60% of itself, and typically moves a centre by 0.1 eV, or by 0.3 for an early metal's d and 0.7 for a metal's p."}, "notes": ["Our DFT code projects the states on free atoms' orbitals, made orthogonal by Löwdin's method, and our own script averages over energy, so counts and shares are approximate.", "A shell's centre is the mean energy of the middle 80% of its filled states, over all its element's atoms, and its marks are the means around their 10% and 90% points. Its count includes its share of the bonds, so a formally empty shell has one too.", "Energies are from the valence-band top, and states are counted down to −17 eV. A shell may have gaps between its marks, so its centre is a mean and needn't be a level. Weight in a distant band can pull a mark far out, and the centre too.", "The shares of the highest filled and the lowest empty state are means over any states that are degenerate with them. Those within 0.3 eV can differ, since a flatter band nearby can outweigh that state.", "The empty d shell of Cs isn't projected on, so the other atoms' shares take in part of that weight.", "The d shell of Y is wide enough to take in part of the neighbours' states, so its weight in the filled states can be too high.", "These states are calculated without spin–orbit coupling, which would split Cs 5p, Hg 5d and Se 4p.", "The remaining notes are on the crystal's structure and ground state.", "The gap in r²SCAN+rVV10 is typically 20 to 30% too narrow, by our tests."], "caution": "Some of these results are doubtful; see the notes after them.", "structure": {"cell": {"a": 4.237, "b": 15.836, "c": 11.044}, "sites": [["Cs", "4c", 0, 0.2563, 0.25], ["Y", "4a", 0, 0, 0], ["Hg", "4c", 0, 0.549, 0.25], ["Se", "4c", 0, 0.9401, 0.25], ["Se", "8f", 0, 0.3777, 0.5401]], "relaxed_in": "r²SCAN+rVV10", "starting_structure": "a measured one from the Crystallography Open Database"}, "values": {"filled_shells": {"Cs 5p": {"electrons_per_atom": 6.0, "centre_eV": -8.12, "lower_mark_eV": -8.4, "upper_mark_eV": -7.8}, "Y 4d": {"electrons_per_atom": 1.8, "centre_eV": null, "lower_mark_eV": null, "upper_mark_eV": -1.2}, "Hg 5d": {"electrons_per_atom": 9.9, "centre_eV": -6.71, "lower_mark_eV": -6.9, "upper_mark_eV": -5.8}, "Se 4p": {"electrons_per_atom": 4.9, "centre_eV": -1.77, "lower_mark_eV": -4.2, "upper_mark_eV": -0.6}}, "shares_within_0.3_eV_of_the_valence_band_top_percent": {"Se 4p": 92, "Hg 5d": 4, "Y 4d": 2, "the rest": 2}, "shares_within_0.3_eV_of_the_conduction_band_bottom_percent": {"Se 4p": 32, "Y 4d": 3, "the rest": 64}, "shares_of_the_highest_filled_state_percent": {"Se 4p": 94, "Hg 5d": 4, "the rest": 1}, "shares_of_the_lowest_empty_state_percent": {"Se 4p": 27, "Y 4d": 3, "the rest": 69}}, "ground_state": {"method": "r²SCAN+rVV10", "program": "our DFT code", "energy_above_hull_meV_per_atom": 0, "magnetic_order": "none"}, "notes_on_the_results": {"notes": ["Part of Y 4d lies far down, among the s bands, which pull its lower mark down to −11.1 eV, and can pull its centre too, which comes out at −3.00 eV, so neither is given as a value.", "The highest energy at which Cs 5p holds most of the states is −7.85 eV, and the next band begins 0.90 eV above that.", "The rest of the states lies in shells that aren't named, such as most elements' outer s, or in no orbital, as between the atoms. At the conduction-band bottom it is so large that the named shells are a poor description. Most metals' empty p shells aren't projected on, so their neighbours' counts and shares take in part of that weight."]}, "run_times": {"this_property": ["Our DFT code, r²SCAN+rVV10 single point with density of states (12 atoms, 108 k-points, 980-point k-mesh for the density of states): 52 s on 16 vCPUs (AMD EPYC)."]}}